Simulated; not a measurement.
{"fragment": "CH2CH(CH2)O", "formula": "C3H5O", "face": "Mo(110)", "about": "Part of a network of reactions for the thermal atomic layer deposition of Mo on itself. The slab was cut from the crystal at rev-vdW-DF2's lattice (a = 3.149 Å), and is 6.7 Å thick, with its lowest 50% of atoms held. In rev-vdW-DF2's tests of this slab with Cl, CO and an adatom, a finer k-mesh than the energies' moved an energy of adsorption by up to 0.03 eV (1.5%), a wider cell (where the site was the same) by 0.02 eV (0.8%), and more held layers by 0.02 eV (0.9%), where the percentages are of those energies' mean size. ", "method": "Plane-wave PAW DFT. rev-vdW-DF2 made the structures and vibrations, from starts that learned potentials proposed, and r²SCAN+rVV10, optB88-vdW and RPBE are single points on those structures. optB88-vdW is close kin to rev-vdW-DF2, so their agreement shows little, and RPBE has no dispersion, so it binds large fragments too weakly. A star marks what is adsorbed. Each fragment is alone in its cell on a clean face, where a film that grows is crowded and rough. Energies are electronic, with no zero-point energy unless they say so. The slab is Mo64, with its lowest 32 atoms held, in a cell of 1.12 nm² by 22.5 Å, with a dipole correction. Its k-mesh is 2×2 shifted for structures and 3×3 for energies, which are extrapolated from a Gaussian smearing of 0.2 eV. Each energy had a search for lower electronic states. rev-vdW-DF2's also tested for a magnet, and the other methods have spin only where it found one. Free molecules and solids were relaxed in rev-vdW-DF2 too, in cells and meshes of their own, and each method has one cutoff for them and the slab. Atoms count as bonded within 1.22 times the sum of their covalent radii plus 0.1 Å, and hollows of different stacking aren't told apart. Wavenumbers are with the slab held still, so by the reduced mass the stretch of a bond to one of its atoms is too low, by up to about half where that atom is much the lighter.", "search": "The learned potential PET-MAD relaxed 112 starts, which were made by docking it at random sites. It then tried 64 changes to the lowest. Another learned potential relaxed 144 more starts. DFT relaxed 5 of the proposed structures.", "known_errors": ["Against 9 binding energies of H, O and small molecules on Ru, Rh and Ir, derived from measurements, the mean absolute error was 0.33 eV (29% of the mean size) in rev-vdW-DF2, 0.49 (43%) in r²SCAN+rVV10, 0.33 (29%) in optB88-vdW and 0.29 (25%) in RPBE. In rev-vdW-DF2, all of them were too strong. RPBE's error is mostly that of NH₃ and two alkanes, which it binds too weakly or not at all. In rev-vdW-DF2, 7 differences between them of over 0.2 eV (0.61 on average) were 25% off, and 100% had the right sign. So rev-vdW-DF2 missed our pass mark (0.2 eV and 25%, with differences under 50% off and 85% right in sign). Trends between faces are barely tested. No measured case had a halogen, a precursor or a large ligand, or was on Mo or a compound.", "A random 75 early fragments were searched again, about three times as hard and from another seed. In rev-vdW-DF2 that found a state over 0.1 eV lower (3% of a mean formation energy) in 6 of them, by at most 0.8 eV. The larger ones among them had had about 50 to 65 starts on PET-MAD, where later ones have 112."], "first_starts_that_became_something_else_on_PET-MAD": {"CH2C(CH2)O* + H*": 22, "CH2CHCH2* + O*": 7, "cyclo[CH(O)CH2CH2]*": 5, "CH2CHO* + CH2*": 2}, "formation_energy_eV": {"reaction": "3 CH4(g) + H2O(g) → CH2CH(CH2)O* + 4.5 H2(g)", "rev-vdW-DF2": 1.21, "r²SCAN+rVV10": 1.3, "optB88-vdW": 1.23, "RPBE": 2.97, "range": "1.76 eV, 105% of their mean size (0.09 eV without RPBE)", "signs": "agree"}, "in_rev-vdW-DF2": {"bonded": "C to 2 Mo (×2); C to 1 Mo; O to 3 Mo", "bonds_to_the_slab_Å": {"C1–Mo(s)": [2.27, 2.46], "C4–Mo(s)": [2.39], "C6–Mo(s)": [2.34, 2.44], "O9–Mo(s)": [2.12, 2.2, 2.3]}, "own_bonds_Å": {"C1–H2": 1.1, "C1–H3": 1.13, "C1–C4": 1.54, "C4–H5": 1.11, "C4–C6": 1.54, "C6–H7": 1.1, "C6–H8": 1.11, "C4–O9": 1.5}, "bader_charge_e": -1.46, "bader_charges_e": {"C1": -0.41, "H2": 0.02, "H3": -0.02, "C4": 0.36, "H5": 0.04, "C6": -0.4, "H7": 0.01, "H8": 0.01, "O9": -1.08}, "work_function_eV": {"clean": 4.84, "with_it": 4.26}, "d_band_centre_of_the_bonded_atoms_when_clean_eV": -0.21, "largest_move_of_a_slab_atom_Å": 0.12, "wavenumbers_cm-1": "135 191 204 292 340 371 407 488 552 633 656 680 846 893 964 1036 1051 1112 1211 1214 1313 1348 2651 2854 2875 2924 2984", "poses_and_their_eV_above_it_on_the_structures_mesh": [["C to 2 Mo (×2); C to 1 Mo; O to 3 Mo", 0.0], ["C to 3 Mo (×2); C to 1 Mo; O to 3 Mo", 0.09], ["C to 2 Mo (×2); C to 1 Mo; O to 3 Mo", 0.09], ["C to 1 Mo; C to 2 Mo; O to 2 Mo", 0.23]], "structure_Å": "C1 0.00 0.00 1.91; H2 0.11 0.95 2.46; H3 -1.02 -0.41 2.16; C4 1.07 -1.02 2.34; H5 0.95 -1.42 3.36; C6 2.45 -0.42 2.03; H7 2.55 0.54 2.57; H8 3.25 -1.11 2.37; O9 0.90 -2.19 1.42; Mo(s) -1.56 -0.36 0.04; Mo(s) 1.23 -0.38 0.04; Mo(s) 3.92 -0.50 0.08; Mo(s) -0.64 -2.98 0.06; Mo(s) 2.20 -3.11 0.01"}, "run_times": ["a search for a fragment's poses with the learned potential PET-MAD (73 atoms): 366 s on 16 vCPUs (AMD EPYC).", "relaxations with a learned potential, and not DFT (73 atoms): 19 s on one shared H100.", "rev-vdW-DF2 relaxation of a slab, 6 runs (64 to 73 atoms): 29 to 166 s each on 16 vCPUs (AMD EPYC, Intel Xeon).", "rev-vdW-DF2 single point on a slab, with a search for lower electronic states, 4 runs (64 to 73 atoms): 19 to 534 s each on 16 vCPUs (AMD EPYC, Intel Xeon).", "r²SCAN+rVV10 single point on a slab, with a search for lower electronic states, 2 runs (64 to 73 atoms): 123 to 200 s each on 16 vCPUs (AMD EPYC).", "optB88-vdW single point on a slab, with a search for lower electronic states, 2 runs (64 to 73 atoms): 37 to 76 s each on 16 vCPUs (AMD EPYC).", "RPBE single point on a slab, with a search for lower electronic states, 2 runs (64 to 73 atoms): 32 to 74 s each on 16 vCPUs (AMD EPYC).", "rev-vdW-DF2 force constants of an adsorbate by finite differences in the DFT code, 2 runs (73 atoms): 526 to 757 s each on 16 vCPUs (AMD EPYC, Intel Xeon)."]}